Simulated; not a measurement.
{"formula": "ScMgZr4", "space_group": "P2_1/m", "property": "magnetic ground state among collinear orders", "method": {"name": "r²SCAN", "program": "dft", "known_error": "On metals with no moment on V to Ni or in an f shell in our tests, it told rightly whether a magnet has a net moment or is an antiferromagnet in 4 of 7, gave moments to 7 of 18 that have no magnetic order, and made weak magnets' moments several times too large. Its competing phases and elements may have used any of our builds. Put on one zero, their energies agreed within 0.13 meV per atom in nine of ten, but about one magnetic run in fifty ended in another state."}, "notes": ["The moments are spins alone, and a site's is that within a sphere whose radius is about 0.4 of its atom's shortest bond.", "A label such as Zr1 counts that element's sites, in the structure's order."], "caution": "Some of these results are doubtful; see the notes after them.", "values": {"magnetic_order": "antiferromagnetic", "kind_of_order_is_decided_in_this_method": true, "net_moment_μB_per_formula_unit": 0.0, "site_moments_μB": {"Sc": [0.03, -0.03], "Zr1": [0.29, -0.29], "Zr2": [0.03, -0.03], "Zr3": [0.04, -0.04, 0.0]}, "list_of_orders": [{"order": "the ground state's order (spins opposed in half of the Zr1–Zr1 pairs at 3.20 Å)", "energy_meV_per_magnetic_atom": -5.5}, {"order": "spins opposed in all of the Zr1–Zr1 pairs at 3.20 Å", "energy_meV_per_magnetic_atom": -1.7}, {"order": "no moments", "energy_meV_per_magnetic_atom": 0}]}, "structure": {"cell": {"a": 5.591, "b": 6.393, "c": 7.828, "beta": 91.3}, "sites": [["Sc", "2e", 0.1617, 0.25, 0.3324], ["Mg", "2a", 0, 0, 0], ["Zr", "2e", 0.5041, 0.25, 0.9991], ["Zr", "2e", 0.8367, 0.25, 0.6631], ["Zr", "4f", 0.3469, 0.5008, 0.6583]], "relaxed_in": "r²SCAN", "starting_structure": "a calculated one from the Alexandria database"}, "ground_state": {"method": "r²SCAN", "program": "dft", "energy_above_hull_meV_per_atom": 108}, "notes_on_the_results": {"notes": ["By their coarse meshes of k-points, the list's energies can be several meV off.", "Spins are opposed in half of the Zr1–Zr1 pairs at 3.20 Å. The spins form (011) layers 2.5 Å apart, two up and two down. DFT often gives a metal weak moments that the real one lacks, so this one's may not be real.", "This is the lowest state found from 12 collinear starts. The list's distances and energies, per magnetic atom, are from rougher runs with fewer k-points, on the structure relaxed from parallel spins. With the full k-points, and relaxed only where that promised a gain, this state lies 4.2 meV per magnetic atom below the state without moments. Relaxing this order promised next to no gain, so its structure is the one to which the parallel start relaxed. The atoms that count as magnetic here are 1/4 of the Zr."]}}